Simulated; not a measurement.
{"film": "amorphous In–Ga oxide (In:Ga = 1:5)", "defect": "one H in an oxygen vacancy", "method": "Plane-wave PAW DFT in VASP 6.6.1, with the potentials In_d, Ga_d_GW, Zn, O and H, at 450 eV, in a periodic amorphous cell of about 72 metal atoms, made self-consistent at the one k-point (¼, ¼, ¼). Each run begins with a rough one in PBEsol, which in a charged cell gives a BRMIX warning, as it starts from neutral atoms. Every run is a single point at a structure that r²SCAN relaxed in our DFT code, in a cell that a learned potential had quenched. A defect's structure is a minimum from a search about one site. It needn't be the lowest there, nor its charge the stable one. The cell has one defect for about 100 O, and a uniform background cancels any charge. Its O are matched to the perfect film's by the least movement, which also names any vacant site, and a distance from the defect is from the nearest of that site and its H. r²SCAN and LAK are meta-GGAs, and HSE06 is a screened hybrid. A quadrupole coupling, as NMR sees it, is C_Q = eQV_zz/h, where V_zz is the largest principal value in size of the electric field gradient at the nucleus, with the atoms at rest and no spin. η is that tensor's asymmetry, from 0 to 1, and near 1 the sign of C_Q means little. Q is 2.85783 for ²H, −25.58 for ¹⁷O, 772 for ¹¹⁵In, 107 for ⁷¹Ga and 122 for ⁶⁷Zn, in mb (Pyykkö, Mol. Phys. 116, 1328, 2018), the last good to 8%. The cores are frozen, so their polarisation is left out. The atoms described are any H, any hydroxyl's O, the nearest metal to any H on metal and, where electrons are trapped, the nearby metal or pair of metals whose spheres gain most s electrons in r²SCAN. Beside an H, those must also match the metals that hold the electrons in our DFT code. If that leaves no O or no metal, the most changed one is added, which is that within 4 Å whose 1s level the defect moves most, up or down. In, Ga and Zn count as bonded to O within 2.65, 2.35 and 2.5 Å, and to H within 2.45, 2.2 and 2.25, and H to O within 1.3.", "film's_making": "The film is modelled by 8 cubic, periodic and stoichiometric cells of 180 atoms, with no surface and no hydrogen of their own. A learned potential cooled each from a melt, at 10 K/ps from 1,900 to 700 K, at no pressure. r²SCAN relaxed the cells to zero pressure, though a cube keeps a shear stress of about 1 GPa, and aged them: it put a vacancy (neutral, and +2) or a proton at each O, or a hydride beside each metal atom, relaxed, undid that and relaxed again, and kept any form that was over 0.04 eV lower with no O–O or metal–metal bond. A wider search can still find lower ones. A sputtered or ALD film isn't made so, and its structure may differ.", "known_errors": "Against PySCF's r²SCAN with all electrons in 11 small molecules, the gradients at In, Ga and Zn were on average 10 to 12% too small with the usual potentials, and 2 to 4% with semicore ones, which free the next s and p shells. With either they were about 4% too small at O, and 3% too large at H. In four cells of amorphous InGaZnO₄, semicore potentials raised In's by 10%, Ga's by 9% and Zn's by 4%. No value here is corrected for that. In five defects' cells with the usual potentials, a cutoff of 600 eV or four k-points moved an element's in r²SCAN by under 1% on average. No larger cell was tried, and no second code has repeated a film.", "lab_check": "Against seven measured couplings of Zn, Ga and O in crystalline oxides and hydroxides, r²SCAN's median miss was 20%, which misses our bar of 15%, LAK's 20% and HSE06's 18%. r²SCAN's were 20 to 26% too small at three Ga, 43% at the one Zn, and up to 17% too large at three O. With semicore potentials, which we tried afterwards, its median miss was 18%. We found none at In or H, or in a film.", "series": "Quadrupole couplings: single H atoms in oxygen vacancies in amorphous In–Ga oxide (In:Ga = 1:5)", "cell": {"name": "cell 1, site 151, from a later search", "atoms_with_no_defect": "In12 Ga60 O108", "side_Å": 12.97, "film's_density_g/cm³": 5.5}, "charge": "−1", "hydrogen_is": "H on metal", "metals_about_the_vacant_site_in_the_perfect_film": "Ga3", "atoms_within_4_Å_of_the_defect_or_described_below,_by_their_numbers_in_this_cell,_xyz_in_Å": "the vacant site: -0.36 0.39 -2.17; H 179: 0.00 0.00 0.00; Ga 55: 0.38 1.70 -2.27; Ga 58: -1.46 0.28 -3.26; Ga 71: -1.05 -0.98 -0.66; O 79: -2.15 -1.27 -2.25; O 98: -2.42 0.20 0.29; Ga 46: -1.57 1.82 0.68; O 168: 0.41 -2.03 -1.49; O 176: -0.43 2.49 -0.67; O 76: -2.85 1.58 -2.44; O 154: -0.75 -1.09 -4.53; O 156: 2.45 -1.23 0.69; O 85: -1.43 -2.48 0.45; O 165: 2.15 1.73 -2.91; O 127: -0.78 1.72 2.37; O 170: -0.34 3.20 -3.44; Ga 57: 2.08 -2.29 -0.76; In 3: 0.90 -2.27 -3.44; O 118: -1.63 1.50 -4.95; Ga 53: -1.09 -2.38 2.23; Ga 56: -2.16 3.21 -2.98; O 122: 3.09 1.48 -0.45; Ga 50: 1.07 2.03 2.76; Ga 64: 3.47 0.26 0.96; O 92: 1.87 -1.00 -4.73; O 125: 2.72 1.55 2.02; O 126: 0.63 -2.32 2.86; O 162: 0.78 0.36 3.70; Ga 51: -0.21 2.69 -5.23; O 174: -1.97 -1.02 3.17; Ga 49: 0.46 -0.37 -5.92; Ga 29: 2.51 3.01 0.48", "about_this_form": ["Its H is bonded as at charge +1, and metals nearby trap the two further electrons. Except in Ga-rich films with no In, such forms nearly always lie over their site's form at +1 in HSE06, even with the Fermi level at the conduction edge."], "nuclei": [{"nucleus": "²H of atom 179", "is": "an H on metal", "neighbours_(and_how_many_O_each_metal_has)": "Ga at 1.58 Å (4 O); nearest O at 2.45 and 2.55 Å", "C_Q_MHz": {"r²SCAN": 0.066, "LAK": 0.069, "HSE06": 0.067}, "η": {"r²SCAN": 0.12, "LAK": 0.12, "HSE06": 0.12}}, {"nucleus": "¹⁷O of atom 98", "is": "the most changed O within 4 Å", "neighbours_(and_how_many_O_each_metal_has)": "Ga at 1.84 Å (5 O), Ga at 1.88 Å (4 O), Ga at 2.05 Å (4 O)", "from_the_defect_Å": 2.45, "in_the_perfect_film": "Ga at 1.89 Å (4 O), Ga at 1.91 Å (5 O), Ga at 1.97 Å (5 O)", "moved_from_there_Å": 0.19, "in_the_perfect_film_in_r²SCAN": {"C_Q_MHz": 7.23, "η": 0.21}, "C_Q_MHz": {"r²SCAN": 5.96, "LAK": 5.62, "HSE06": 6.12}, "η": {"r²SCAN": 0.64, "LAK": 0.65, "HSE06": 0.65}}, {"nucleus": "⁷¹Ga of atom 71", "is": "the nearest metal to an H on metal", "neighbours": "O at 1.91, 1.96, 1.98 and 2.05 Å; H at 1.58 Å; nearest metal Ga at 2.91 Å", "from_the_defect_Å": 1.58, "in_the_perfect_film": "O at 1.91, 1.92, 1.97, 1.97 and 1.98 Å; nearest metal Ga at 2.79 Å", "moved_from_there_Å": 0.34, "in_the_perfect_film_in_r²SCAN": {"C_Q_MHz": 14.9, "η": 0.29}, "C_Q_MHz": {"r²SCAN": -26.1, "LAK": -26.3, "HSE06": -26.9}, "η": {"r²SCAN": 0.54, "LAK": 0.54, "HSE06": 0.52}}, {"nucleus": "⁷¹Ga of atom 55", "is": "a metal with a share of the trapped electrons", "neighbours": "O at 1.88, 1.97 and 2.03 Å; nearest metal Ga at 2.52 Å", "from_the_defect_Å": 1.51, "in_the_perfect_film": "O at 1.84, 1.91, 1.92, 1.97 and 2.17 Å; nearest metal Ga at 2.97 Å", "moved_from_there_Å": 0.47, "s_electrons_gained_in_r²SCAN": 0.14, "in_the_perfect_film_in_r²SCAN": {"C_Q_MHz": -24.7, "η": 0.9}, "C_Q_MHz": {"r²SCAN": 23.7, "LAK": 24.8, "HSE06": 24.8}, "η": {"r²SCAN": 0.7, "LAK": 0.71, "HSE06": 0.71}}, {"nucleus": "⁷¹Ga of atom 58", "is": "a metal with a share of the trapped electrons", "neighbours": "O at 1.97, 2.00, 2.08 and 2.10 Å; nearest metal Ga at 2.52 Å", "from_the_defect_Å": 1.55, "in_the_perfect_film": "O at 1.90, 1.95, 1.98, 1.98 and 1.98 Å; nearest metal Ga at 2.79 Å", "moved_from_there_Å": 0.37, "s_electrons_gained_in_r²SCAN": 0.11, "in_the_perfect_film_in_r²SCAN": {"C_Q_MHz": 13.6, "η": 0.12}, "C_Q_MHz": {"r²SCAN": -12.6, "LAK": -13.7, "HSE06": -13.2}, "η": {"r²SCAN": 0.61, "LAK": 0.52, "HSE06": 0.57}}], "other_atoms_within_4_Å": {"columns": "the atom (and its neighbours), its distance from the defect in Å, C_Q in MHz in the perfect film in r²SCAN, the same here in r²SCAN, LAK and HSE06, and η here in r²SCAN", "rows": ["O 79 (Ga3) 2.44 6.15 6.79 6.49 6.92 0.69", "Ga 46 (4 O) 2.50 10.0 8.9 8.9 9.2 0.28", "O 168 (InGa2) 2.55 5.57 4.81 4.45 5.05 0.06", "O 176 (Ga3) 2.59 5.86 6.12 5.82 6.28 0.48", "O 76 (Ga3) 2.78 6.25 5.93 5.60 6.11 0.36", "O 154 (InGa3) 2.81 -0.82 -0.84 -0.79 -0.86 0.48", "O 156 (Ga3) 2.82 4.41 4.97 4.57 5.20 0.24", "O 85 (Ga3) 2.90 6.42 6.05 5.65 6.28 0.36", "O 165 (InGa2) 2.94 5.43 5.35 4.95 5.59 0.93", "O 127 (Ga3) 3.03 4.80 4.82 4.51 5.01 0.30", "O 170 (Ga3) 3.08 5.64 4.95 4.75 5.04 0.35", "Ga 57 (4 O) 3.19 -19.3 -18.2 -18.1 -19.2 0.54", "In 3 (5 O) 3.21 -292 -271 -268 -284 0.90", "O 118 (Ga3) 3.25 4.93 4.48 4.27 4.60 0.20", "Ga 53 (4 O) 3.44 -9.1 -8.6 -8.5 -8.9 0.98", "Ga 56 (4 O) 3.44 13.1 11.1 11.1 11.5 0.81", "O 122 (Ga3) 3.46 4.64 5.18 4.88 5.34 0.08", "Ga 50 (5 O) 3.60 -12.3 -12.3 12.3 12.8 0.99", "Ga 64 (4 O) 3.61 24.2 23.3 23.3 24.1 0.70", "O 92 (In2Ga2) 3.66 1.95 -2.05 -1.86 -2.19 0.86", "O 125 (Ga3) 3.73 -3.85 -3.98 -3.73 -4.16 0.61", "O 126 (InGa2) 3.73 6.85 6.74 6.39 6.92 0.26", "O 162 (Ga3) 3.80 -5.23 -5.38 -5.10 -5.53 0.89", "Ga 51 (4 O) 3.83 20.5 18.6 18.5 19.2 0.14", "O 174 (Ga3) 3.87 5.57 5.76 5.44 5.92 0.16", "Ga 49 (5 O) 3.90 -15.6 -16.5 -16.7 -17.1 0.85", "Ga 29 (5 O) 3.95 -21.6 -20.5 -20.5 -21.1 0.35"]}, "run_times": ["r²SCAN ground state, with core levels and field gradients, in VASP, 2 runs (180 atoms): 590 to 886 s each on 16 vCPUs (AMD EPYC, Intel Xeon).", "LAK ground state, with core levels and field gradients, in VASP (180 atoms): 642 s on 16 vCPUs (Intel Xeon).", "HSE06 ground state, with core levels and field gradients, in VASP (180 atoms): 4,681 s on 16 vCPUs (AMD EPYC)."]}